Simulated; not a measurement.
{"formula": "CaPdSn", "space_group": "Pnma", "property": "optical response and colour of a metal", "method": {"name": "r²SCAN", "program": "dft", "known_error": "In our tests on 21 metals, its reflectance near 633 nm missed the measured one by 4 percentage points in the median, but by 19 to 28 in copper, TiN and AuAl₂, and in an earlier test by 38 in VN."}, "notes": ["The spectrum is that of independent particles, without local fields or spin–orbit coupling. The free electrons' damping isn't calculated, but taken as 0.1 eV. The transitions between bands are smeared by 0.1 eV, and their lifetimes, which would smooth peaks and dips, are left out.", "A reflectance is a flat surface's at normal incidence, and the colour is that of its mirror reflection in daylight. They and ε are means over polarisations. The film is free-standing and has that mean ε, and the sunlight is AM1.5G. The sphere is far smaller than the wavelength, and a value for a range is a mean over photon energy. The dip is the lowest clear local minimum from 390 to 750 nm, and its place is only rough.", "The lowest plasmon is taken as the first energy at which ε₁ rises through zero with an ε₂ under 2, or under 5 if that zero is sharp. The strongest peak of energy loss can lie far higher. Over 8 eV ε₁ often grazes zero, so the plasmon can be many eV wide, and another zero could have counted. Its energy hasn't been tested against measurement."], "caution": "The crystal's structure or ground state is in some doubt; see the notes after the results.", "values": {"unscreened_plasma_energy_of_free_electrons_eV": 3.89, "least_unscreened_plasma_energy_over_polarisations_eV": 3.24, "polarisation_of_plasmon_and_onset": "along b", "lowest_plasmon_eV": 12.66, "interband_onset_eV": null, "reflectance_percent": {"450 nm": 49, "550 nm": 41, "633 nm": 53, "650 nm": 56}, "permittivity_at_633_nm": {"ε1": -1.9, "ε2": 11}, "dip_in_reflectance": {"wavelength_nm": 560, "reflectance_percent": 41}, "interband_ε2": {"0.5 eV": 56, "0.75 eV": 43, "1 eV": 30, "1.25 eV": 23, "1.5 eV": 17, "2 eV": 11, "3 eV": 11, "5 eV": 6.0}, "plasmonic_quality_−ε1/ε2_at_633_nm": 0.18, "colour_CIELAB": {"L*": 72, "a*": 7, "b*": -5, "C*": 8}, "sunlight_absorbed_by_an_opaque_piece_percent": 42, "daylight_through_a_10_nm_film_percent": 37, "width_of_hyperbolic_range_eV": 0.0, "absorption_of_a_small_sphere_in_water_um2_per_um3": {"400 to 700 nm": 23, "700 to 1350 nm": 6.5}, "mean_interband_ε2_from_800_to_2500_nm": 33}, "structure": {"cell": {"a": 7.36, "b": 4.637, "c": 7.967}, "sites": [["Ca", "4c", 0.0192, 0.25, 0.1884], ["Pd", "4c", 0.2933, 0.25, 0.8961], ["Sn", "4c", 0.1699, 0.25, 0.575]], "relaxed_in": "r²SCAN", "starting_structure": "a calculated one from the Materials Project"}, "ground_state": {"method": "r²SCAN", "program": "dft", "energy_above_hull_meV_per_atom": 0, "magnetic_order": "none"}, "notes_on_the_results": {"notes": ["The free electrons' plasma energy is 3.89 eV (3.2 along a, 4.2 along b and 4.2 along c). The plasmon is given for light polarised along b, where the crystal conducts best. That polarisation's ε₁ first rises through zero at 2.07 eV, but with an ε₂ of 6.6 that is too damped to count as a plasmon. The lowest zero that is sharp, or has little loss, is the plasmon at 12.66 eV.", "For light polarised along b, the ε₂ of the transitions between bands is already over 1 at 0.3 eV, the lowest energy that is looked at, so no onset is given. A clear window, in which it stays under 1 just above the plasmon, is looked for only where the plasmon lies under 5 eV.", "At 633 nm, by axis, ε is 3.0 + 19i along a, −3.5 + 6.4i along b and −5.2 + 6.7i along c. Depending on the polarisation, it reflects 51% along a, 50% along b and 58% along c, a contrast of 8 points.", "Between 0.5 and 5 eV, a small sphere of it in water absorbs with its most prominent peak at 2.02 eV, where its cross-section for each volume is 25 μm² per μm³ and ε is −3.8 + 6.2i for the polarisation that absorbs most. By 5 eV that cross-section has risen further, to 70. The sphere's plasmon needs ε₁ near −3.5 and a small ε₂.", "From 3.74 eV to 5.05 eV, ε₁ is negative for one polarisation and positive for another, and that is the widest of several such stretches. But to count as hyperbolic it has to be larger in size than ε₂ in both, and no such range is 0.05 eV wide. Within that stretch it comes nearest at 4.06 eV, where ε is 0.86 + 5.3i along a, 0.74 + 5.7i along b and −0.87 + 5.1i along c.", "The remaining notes are on the crystal's structure and ground state.", "Learned potentials relaxed some other structures of this formula and put them higher, and DFT didn't calculate them, so one may still be lower."]}, "run_times": {"this_property": ["r²SCAN single point with independent-particle optics (12 atoms, 224 k-points, 117 empty bands): 31 min on 4 vCPUs (AMD EPYC)."]}}